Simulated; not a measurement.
{"formula": "HfP2O6F2", "space_group": "P-3m1", "property": "electronic permittivity and Born charges", "method": {"name": "HSE06 perturbation theory, with the ions held, on the structure from r²SCAN+rVV10", "program": "dft", "known_error": "In our tests of HSE06 on 19 crystals without moments, the electronic permittivity was typically 2% from the measured one, and at worst 35% too low."}, "notes": ["The indices and the reflectance, at normal incidence, hold well below the gap and above the vibrations, and the polarisability is by Clausius and Mossotti's relation. A single permittivity is a mean over directions, and the single index and the reflectance follow from the mean electronic permittivity. The principal indices are listed lowest first, and the birefringence is their spread.", "Tensors have x along a and y in the plane of a and b, and a Born tensor is that of the atom at its site's listed position, with a row for each direction of the field.", "The structure's stability wasn't tested in HSE06.", "The values leave out spin–orbit coupling.", "The remaining notes are on the crystal's structure and ground state.", "The gap in r²SCAN+rVV10 is typically 20 to 30% too narrow, by our tests."], "values": {"electronic_permittivity": 2.55, "refractive_index": 1.6, "principal_refractive_indices": [1.52, 1.633, 1.633], "birefringence": 0.113, "reflectance_below_the_gap": 0.053, "electronic_polarisability_Å3_per_formula_unit": 11.9, "electronic_permittivity_tensor": [[2.67, 0, 0], [0, 2.67, 0], [0, 0, 2.31]], "born_charges_e": [{"site": "Hf", "mean": 5.42, "tensor": [[5.93, 0, 0], [0, 5.93, 0], [0, 0, 4.41]]}, {"site": "P", "mean": 4.05, "tensor": [[4.39, 0, 0], [0, 4.39, 0], [0, 0, 3.36]]}, {"site": "O", "mean": -1.93, "tensor": [[-2.78, 0.96, -0.89], [0.96, -1.68, 0.51], [-0.69, 0.4, -1.34]]}, {"site": "F", "mean": -0.96, "tensor": [[-0.66, 0, 0], [0, -0.66, 0], [0, 0, -1.55]]}]}, "structure": {"cell": {"a": 5.431, "c": 5.721}, "sites": [["Hf", "1a", 0, 0, 0], ["P", "2d", "1/3", "2/3", 0.275], ["O", "6i", 0.1788, 0.8212, 0.2051], ["F", "2d", "1/3", "2/3", 0.5456]], "relaxed_in": "r²SCAN+rVV10", "starting_structure": "a calculated one from the Open Quantum Materials Database"}, "ground_state": {"method": "r²SCAN+rVV10", "program": "dft", "energy_above_hull_meV_per_atom": 0, "magnetic_order": "none"}, "run_times": {"this_property": ["HSE06 single point (11 atoms, 18 k-points): 9 s on 16 vCPUs (Intel Xeon).", "HSE06 DFPT permittivity and Born charges with their ground state (11 atoms, 18 k-points, further k-points of its own for the field's response): 20 s on 16 vCPUs (AMD EPYC).", "Together these used 7.7 vCPU-minutes."]}}